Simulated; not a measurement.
{"formula": "Cu2GaS3", "space_group": "Cc", "property": "band gap", "method": {"name": "HSE06, without phonons or spin–orbit coupling", "program": "dft", "known_error": "In our tests HSE06 closed several narrow gaps, of up to 0.3 eV, and an optical one of 0.75 eV. A zero can also be false where the real crystal has a lower symmetry."}, "notes": ["The calculation keeps the crystal's symmetry, so it could miss a gap that needs orbitals or charges to order, or atoms to pair."], "values": {"band_gap_eV": 0.0}, "structure": {"cell": {"a": 6.464, "b": 11.183, "c": 6.404, "beta": 109.46}, "sites": [["Cu", "4a", 0, 0.0832, 0], ["Cu", "4a", 0.0108, 0.2489, 0.5015], ["Ga", "4a", 0.0152, 0.4138, 0.0103], ["S", "4a", 0.3803, 0.0837, 0.127], ["S", "4a", 0.3818, 0.2517, 0.6279], ["S", "4a", 0.3872, 0.416, 0.1275]], "relaxed_in": "r²SCAN", "starting_structure": "a calculated one from the Alexandria database"}, "ground_state": {"method": "r²SCAN", "program": "dft", "energy_above_hull_meV_per_atom": 0, "band_gap_eV": 0.0, "magnetic_order": "none"}, "run_times": {"this_property": ["HSE06 single point with band energies (12 atoms, 80 k-points, bands at 8 k-points): 4.8 min on 16 vCPUs (AMD EPYC).", "HSE06 single point (12 atoms, 80 k-points): 2.9 min on 16 vCPUs (AMD EPYC).", "Together these used 2.0 vCPU-hours."]}}